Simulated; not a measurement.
{"formula": "BiNbO4", "space_group": "I4_1/a", "property": "Seebeck coefficient against doping and temperature", "of": {"carriers": "electrons"}, "method": {"name": "Boltzmann equation at a constant relaxation time, on HSE06's bands with spin–orbit coupling, as our own script fitted them to its levels and r²SCAN's", "program": "The DFT code and BoltzTraP2 26.3.1", "known_error": "In our only tests with gaps over 1 eV in r²SCAN, on three oxides and TiCoSb, whose gaps reach 2.2 eV, it fell short of all 14 measured coefficients, typically by a third."}, "notes": ["BoltzTraP2 interpolated the bands from 332 k-points that symmetry leaves distinct, and misses further points near the edges by about 2 meV.", "Each mass is that of one parabolic band with as many electrons and the same conductivity or Seebeck coefficient.", "The values without an axis are for grains of all orientations side by side.", "While one sign of carrier conducts, the coefficient depends on how the relaxation time changes with energy, and not on its length. The second set of values has scattering in proportion to the density of states, which in doped crystals missed measurements by more, nearly always falling short, and sometimes had the wrong sign.", "Doping only moves the Fermi level in the static crystal's bands, which is crude at 10²¹ per cm³. Phonon drag and polarons are left out, and whether the crystal can be so doped or so heated isn't calculated.", "The remaining notes are on the crystal's structure and ground state.", "With spin–orbit coupling a gap in r²SCAN is usually too narrow, so it needn't be nearer the real one than the gap without."], "caution": "Some of these results are doubtful; see the notes after them.", "values": {"net_doping_per_cm3": [1e+18, 1e+19, 1e+20, 1e+21], "seebeck_coefficient_microvolt_per_K": {"300 K": [-766, -567, -369, -169], "600 K": [-814, -616, -418, -218], "900 K": [-843, -644, -446, -247]}, "seebeck_coefficient_with_scattering_by_density_of_states_microvolt_per_K": {"300 K": [-755, -556, -359, -166], "600 K": [-820, -622, -424, -227], "900 K": [-857, -659, -461, -263]}, "seebeck_coefficient_by_axis_microvolt_per_K": {"a": {"300 K": [-762, -563, -365, -165], "600 K": [-811, -612, -414, -215], "900 K": [-842, -643, -445, -246]}, "c": {"300 K": [-789, -591, -393, -197], "600 K": [-833, -634, -436, -234], "900 K": [-848, -649, -451, -249]}}, "conductivity_over_relaxation_time_1e18_per_ohm_m_s": {"300 K": [0.01, 0.1, 1.0, 9.8], "600 K": [0.0085, 0.085, 0.85, 8.1], "900 K": [0.0074, 0.074, 0.74, 7.2]}, "conductivity_over_relaxation_time_by_axis_1e18_per_ohm_m_s": {"a": {"300 K": [0.013, 0.13, 1.3, 13], "600 K": [0.011, 0.11, 1.1, 10], "900 K": [0.0092, 0.092, 0.92, 8.9]}, "c": {"300 K": [0.0043, 0.043, 0.43, 4.3], "600 K": [0.0042, 0.042, 0.42, 4.2], "900 K": [0.0039, 0.039, 0.39, 3.8]}}, "fermi_level_above_the_conduction_band_bottom_eV": {"300 K": [-0.18, -0.12, -0.06, 0.01], "600 K": [-0.4, -0.28, -0.16, -0.03], "900 K": [-0.63, -0.45, -0.27, -0.08]}, "conductivity_mass_in_electron_masses": {"300 K": [2.7, 2.7, 2.7, 2.9], "600 K": [3.3, 3.3, 3.3, 3.5], "900 K": [3.8, 3.8, 3.8, 3.9]}, "seebeck_mass_in_electron_masses": {"300 K": [8.2, 8.2, 8.1, 7.3], "600 K": [6.0, 6.0, 6.0, 5.6], "900 K": [5.0, 5.0, 5.0, 4.7]}, "highest_power_factor_over_relaxation_time_1e10_W_per_m_K2_s": {"300 K": 28, "600 K": 39, "900 K": 44}, "doping_at_that_power_factor_per_cm3": {"300 K": 9e+20, "600 K": 1e+21, "900 K": 1e+21}, "seebeck_coefficient_at_that_power_factor_microvolt_per_K": {"300 K": -183, "600 K": -218, "900 K": -247}, "gap_of_these_bands_eV": 3.69}, "structure": {"origin_choice": 2, "cell": {"a": 5.322, "c": 11.342}, "sites": [["Bi", "4a", 0, 0.25, 0.125], ["Nb", "4b", 0, 0.25, 0.625], ["O", "16f", 0.1703, 0.0058, 0.7129]], "relaxed_in": "r²SCAN", "starting_structure": "a calculated one from the Open Quantum Materials Database"}, "ground_state": {"method": "r²SCAN", "program": "dft", "energy_above_hull_meV_per_atom": 25, "magnetic_order": "none"}, "notes_on_the_results": {"notes": ["The bands are r²SCAN's, corrected by a fit to HSE06's own levels at 38 k-points. Near the edges the fit misses a point that is left out of it by about 1 meV, on average.", "The bands have a gap of 3.69 eV, against a gap of 2.96 eV in r²SCAN with spin–orbit coupling.", "Within 0.3 eV of their bottom, the conduction bands have minima at a point near k = (0.1, 0.39, 0.01) (4 valleys) and at the zone-boundary point k = (0.5, 0, 0.5) (2 valleys, 0.16 eV higher). Here k is in the reciprocal axes of the conventional cell. Valleys with a barrier of under 15 meV between them count as one.", "The highest power factor is sought among the dopings of 10¹⁷ to 10²¹ per cm³ that give the coefficient the carriers' own sign, and leave the Fermi level within 0.5 eV of the gap. At 600 and 900 K it is still rising at one of those limits.", "The remaining notes are on the crystal's structure and ground state.", "The crystal lies 25 meV per atom above another structure of this formula, a measured one (COD 1532718) in space group Pnna.", "Without spin–orbit coupling, a wide gap in r²SCAN of an oxide of Bi is typically within about 10% of the measured edge of absorption."]}, "run_times": {"this_property": ["r²SCAN+SOC single point with band energies, 7 runs (12 atoms, 75 k-points): from 7 s (bands at 39 k-points) to 24 s (bands at 104 k-points) on 16 vCPUs, summing to 86 s.", "Gaussian-process model of a hybrid's correction to the bands, 3 runs: 1 s each on 4 vCPUs (Intel Xeon), summing to 3 s.", "HSE06+SOC single point with band energies, 2 runs (12 atoms, 32 k-points, light settings): 42 s (bands at 12 k-points) and 49 s (bands at 18 k-points) on 16 vCPUs (AMD EPYC).", "BoltzTraP2, band interpolation and Boltzmann transport (12 atoms, 6 bands, 332 irreducible k-points): 5 s on 4 vCPUs (Intel Xeon).", "BoltzTraP2, band interpolation and search for valleys (12 atoms, 6 bands, 332 irreducible k-points): 3 s on 4 vCPUs (Intel Xeon).", "Together these used 48 vCPU-minutes."]}}